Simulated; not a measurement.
{"formula": "PtP2", "space_group": "Pa-3", "property": "Bader charges", "method": {"name": "r²SCAN, with Bader's analysis of the density", "program": "our DFT code", "known_error": "In our tests on over 100 crystals, our DFT code's and VASP's mean charges of an element differed by 0.01 e in the median, and by about 0.3 e at most, in perchlorates, where our DFT code's match a calculation with all the electrons."}, "notes": ["A Bader charge is not an oxidation state: in a salt it's usually smaller, and in an alloy it also counts how the atoms share the space.", "Our own script averages the atoms' charges, and gives any maximum of the density on a bond between two like atoms of a non-metal or metalloid to those atoms.", "The values leave out spin–orbit coupling.", "The remaining notes are on the crystal's structure and ground state.", "The gap in r²SCAN is typically 20 to 30% too narrow, by our tests."], "caution": "The crystal's structure or ground state is in some doubt; see the notes after the results.", "values": {"mean_charges_e": {"Pt": -0.17, "P": 0.09}, "mean_basin_volumes_Å3": {"Pt": 17.4, "P": 14.7}}, "structure": {"cell": {"a": 5.725}, "sites": [["Pt", "4a", 0, 0, 0], ["P", "8c", 0.3901, 0.3901, 0.3901]], "relaxed_in": "r²SCAN", "starting_structure": "a measured one from the Crystallography Open Database"}, "ground_state": {"method": "r²SCAN", "program": "our DFT code", "energy_above_hull_meV_per_atom": 0, "magnetic_order": "none"}, "notes_on_the_results": {"notes": ["The remaining notes are on the crystal's structure and ground state.", "Learned potentials relaxed some other structures of this formula and put them higher, and DFT didn't calculate them, so one may still be lower."]}, "run_times": {"this_property": ["Our DFT code, r²SCAN single point with Bader charges (12 atoms, 250 k-points): 11 s on 4 vCPUs (AMD EPYC)."]}}